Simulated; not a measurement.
{"material": "amorphous Zr₇₂Si₂₁Al₇ oxide", "nominal_atomic_percent": {"Al": 2.36, "O": 66.27, "Si": 7.08, "Zr": 24.28}, "how_its_cells_were_made": "The learned potential PET-MAD-S 1.6 cooled 6 melts of about 99 atoms (starting temperature 3700 to 3900 K) at 81 to 86 K/ps, with its pressure corrected to DFT's, to 45% of their starting temperature, and then to 300 K in a few ps. VASP, in r²SCAN+rVV10 without spin, then relaxed each glass's atoms and volume at 0 K. Springs kept the hot anions from pairing. So fast a quench leaves more disorder than a real glass has, and the composition may really crystallise or unmix.", "cell": "Number 3 of 6. One cell's values scatter about the glass's.", "atoms_in_the_cell": {"Al": 2, "O": 65, "Si": 7, "Zr": 24}, "structure": {"method": "A learned potential's quench, last relaxed in r²SCAN+rVV10 by our DFT code.", "cubic_cell_side_angstrom": 10.65, "positions_angstrom": {"Al": [[3.98, 6.05, 9.67], [4.04, 3.16, 8.76]], "O": [[7.21, 2.96, 1.82], [4.08, 5.13, 3.5], [8.58, 0.33, 0.09], [2.22, 5.0, 1.64], [0.54, 5.29, 5.39], [4.64, 7.03, 5.09], [3.11, 7.1, 0.14], [9.31, 8.49, 0.15], [3.38, 6.45, 8.06], [3.04, 4.99, 5.81], [7.53, 0.7, 8.63], [5.12, 3.77, 7.46], [6.7, 7.67, 0.38], [3.3, 1.52, 8.51], [1.32, 6.71, 3.37], [3.19, 9.42, 8.09], [10.37, 8.43, 4.31], [3.08, 0.04, 3.93], [0.5, 0.55, 0.12], [9.65, 6.16, 2.34], [0.19, 6.28, 9.87], [0.96, 10.26, 5.47], [0.58, 10.51, 3.05], [2.56, 8.33, 5.77], [5.13, 2.95, 4.65], [1.91, 2.59, 0.55], [3.53, 4.34, 10.1], [2.4, 3.59, 7.96], [9.99, 1.69, 4.65], [9.21, 4.3, 4.06], [0.67, 7.42, 7.45], [5.67, 9.35, 8.53], [7.83, 3.2, 9.57], [10.5, 4.55, 7.7], [5.45, 2.15, 9.46], [10.49, 4.38, 0.7], [6.42, 5.3, 4.11], [5.2, 9.67, 5.94], [6.29, 1.25, 6.43], [8.43, 6.08, 8.45], [1.22, 8.47, 1.33], [7.56, 4.39, 6.61], [1.02, 0.92, 7.77], [10.36, 2.57, 9.62], [10.64, 9.55, 8.75], [4.22, 3.08, 1.63], [3.33, 9.79, 0.28], [5.78, 5.62, 1.65], [5.69, 5.77, 9.69], [6.13, 6.54, 6.96], [8.06, 5.28, 0.42], [9.19, 10.44, 6.75], [8.05, 8.67, 8.34], [7.63, 9.7, 4.97], [8.97, 2.33, 7.28], [1.77, 3.08, 3.4], [8.61, 6.71, 5.89], [9.93, 2.22, 1.67], [8.53, 10.18, 2.74], [6.02, 0.43, 3.4], [3.06, 1.48, 6.02], [3.51, 8.19, 2.52], [1.08, 2.74, 6.07], [6.5, 8.43, 3.01], [5.94, 0.01, 0.2]], "Si": [[0.36, 2.16, 0.43], [2.95, 3.74, 0.9], [2.12, 2.07, 7.3], [7.67, 6.0, 6.99], [6.63, 6.06, 0.31], [2.87, 8.45, 1.01], [7.06, 9.86, 3.44]], "Zr": [[5.21, 6.97, 3.19], [7.11, 10.05, 6.99], [7.31, 9.28, 10.13], [5.12, 4.97, 5.7], [10.11, 10.01, 1.3], [5.61, 3.78, 2.88], [2.17, 4.92, 3.94], [9.74, 0.79, 8.6], [4.76, 0.84, 4.98], [1.4, 9.42, 7.26], [9.84, 3.44, 5.87], [9.5, 4.51, 9.5], [0.68, 6.29, 1.21], [6.9, 2.67, 7.75], [1.62, 5.48, 7.23], [7.04, 1.74, 0.12], [9.9, 6.49, 4.35], [9.61, 10.36, 4.73], [1.83, 8.91, 3.92], [1.52, 1.42, 4.4], [9.82, 7.73, 8.85], [4.37, 8.07, 6.86], [4.32, 10.64, 9.44], [9.0, 4.05, 2.08]]}}, "density": {"method": "The volume that VASP's r²SCAN+rVV10 gave after the learned potential's quench.", "known_error": "It was 4% from the measured density (root mean square) in 45 oxide glasses and dense films.", "g_per_cm3": 4.78}, "thermal_conductivity": {"method": "Calculated by the harmonic theory of Allen and Feldman, in r²SCAN+rVV10 without spin, by our plane-wave PAW DFT code. That relaxed the cell's atoms again at its volume, to 0.003 eV/Å, and found its force constants by perturbation theory, at 500 eV and Γ. They were interpolated to 4×4×4 wavevectors, with the long-ranged forces of the Born charges. A mode's diffusivity sums its couplings to the others by the heat flux, and we gave that sum's delta function a Gaussian's standard deviation of 1.3 meV, which is four spacings of the lower half of the modes. The modes have Bose–Einstein statistics, and the structure is frozen at every temperature. Anharmonicity, the long free paths of sound waves, any electrons' heat and a film's interfaces are left out.", "known_error": "It usually reads low, and it failed its check on films. For about 55 bulk oxide glasses at room temperature, it gave a median 0.8 of the measured value, and 0.65 to 1.1 for eight in ten. About a quarter of those were measured as diffusivities, which we multiplied by our own heat capacities. For 19 oxide and nitride films the median was 0.8 too, but that range was 0.5 to 1.6, and it predicted the changes between one laboratory's films no better than assuming none. In–Zn and In–Ga–Zn oxides read 0.45 to 0.75, and no oxide of Hf or Zr could be checked. Other temperatures are nearly unchecked, and the cold values can be much lower still, as Si₃N₄'s was at 100 K.", "at_300_k_w_per_m_k": 0.96, "along_x_y_and_z_at_300_k_w_per_m_k": [0.985, 0.947, 0.949], "by_temperature_w_per_m_k": {"100 K": 0.441, "150 K": 0.637, "200 K": 0.781, "250 K": 0.885, "300 K": 0.96, "400 K": 1.05, "500 K": 1.11, "600 K": 1.14}}, "dielectric_response": {"method": "Perturbation theory in r²SCAN+rVV10 by our DFT code, on a shifted 2×2×2 mesh, with the ions' part from the harmonic modes at Γ. One soft mode can dominate that part in a cell.", "known_error": "These weren't themselves checked against measurements. In 356 oxide cells both constants were a median 2% above those of a method in VASP, whose static constant erred by about 25% against measured oxides. That one was 1.6 to 1.8 times too high for five of nine films with much La or Zr, and only 0.4 to 0.6 of the four highest measured constants, those of Nb₂O₅, SrTa₂O₆, LaLuO₃ and a bismuth borate.", "electronic_dielectric_constant": 4.08, "static_dielectric_constant": 17.3, "mean_born_charges_e": {"Al": 3.08, "O": -2.33, "Si": 3.74, "Zr": 4.97}}, "run_times": ["r²SCAN+rVV10 relaxation, perturbation theory with a field and Allen–Feldman sums in our DFT code (98 atoms): 483 s on 16 vCPUs (AMD EPYC)."]}